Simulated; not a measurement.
{"formula": "Zr6RhGa", "space_group": "R-3", "property": "plasma frequency and Fermi velocity", "method": {"name": "r²SCAN", "program": "The DFT code and BoltzTraP2 26.3.1", "known_error": "In our tests on 28 metals, its plasma frequencies missed the measured ones by 13% in the median and were mostly too high, most of all in the magnets Fe and FeSn, at 1.7 and 2.6 times the measured."}, "notes": ["BoltzTraP2 interpolated the bands from 586 irreducible k-points. The sums over the Fermi surface are at 300 K, without spin–orbit coupling. The plasma frequency is Drude's, unscreened. All electrons are taken to have one mean free path λ, which isn't calculated. Correlations that make electrons heavier are left out."], "values": {"plasma_frequency_eV": 3.04, "rms_fermi_velocity_1e5_m_per_s": 2.59, "resistivity_times_mean_free_path_1e-16_ohm_m2": 14.8, "lowest_plasma_frequency_eV": 2.97, "highest_plasma_frequency_eV": 3.08, "resistivity_times_mean_free_path_along_best_axis_1e-16_ohm_m2": 14.7, "resistivity_times_mean_free_path_along_worst_axis_1e-16_ohm_m2": 14.9}, "structure": {"cell": {"a": 7.942, "c": 8.982}, "sites": [["Zr", "18f", 0.0066, 0.2424, 0.2375], ["Rh", "3a", 0, 0, 0], ["Ga", "3b", 0, 0, 0.5]], "relaxed_in": "r²SCAN", "starting_structure": "a calculated one from the Alexandria database"}, "ground_state": {"method": "r²SCAN", "program": "dft", "energy_above_hull_meV_per_atom": 88, "magnetic_order": "none"}, "notes_on_the_results": {"notes": ["The plasma frequency is 3.08 eV in the ab plane and 2.97 along c, with a root mean square of 3.04. On their own k-mesh, these sums have 1.08 states per eV and atom at the Fermi level.", "The resistivity times λ is 14.9 × 10⁻¹⁶ Ω m² in the ab plane and 14.7 along c, with a harmonic mean of 14.8."]}, "run_times": {"this_property": ["r²SCAN single point with band energies (8 atoms, 275 k-points, bands at 78 k-points): 28 s on 4 vCPUs (Intel Xeon).", "r²SCAN single point with band energies, 4 runs (8 atoms, 275 k-points): from 11 s (bands at 586 k-points) to 24 s (bands at 250 k-points) on 16 vCPUs, summing to 70 s.", "BoltzTraP2, band interpolation and Boltzmann transport, 3 runs (8 atoms, 7 bands): from 3 s (78 irreducible k-points) to 5 s (586 irreducible k-points) on 4 vCPUs (AMD EPYC), summing to 11 s.", "Together these used 21 vCPU-minutes."]}}